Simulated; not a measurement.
{"formula": "CeIr2", "space_group": "Fd-3m", "property": "relaxed structure and ground state", "method": {"name": "r²SCAN-L", "program": "VASP 6.6.1", "in_general": "The crystal is relaxed with density functional theory in VASP, a plane-wave PAW code, using r²SCAN-L, a meta-GGA functional that takes the density's Laplacian in place of the orbitals' kinetic energy, with spin. DFT starts from a learned potential's guess (PET-MAD or PET-OMat) where that lies near the starting structure, and from the starting structure too where the guess goes far. A few collinear magnetic orders are tried wherever a moment survives, and the relaxation keeps the starting symmetry unless such an order lowers it. All this is at 0 K, for perfectly ordered crystals, without zero-point energy, spin–orbit coupling, a Hubbard U or long-range dispersion forces. VASP gives the energies, forces and stresses, and our own optimiser moves the atoms and the cell, with the stress corrected for the finite cutoff. With moments it converges badly in VASP at these settings. In our tests on 16 small magnets a tenth of its runs failed, and only four crystals had a result after four or more hours on 16 CPUs. Four elements that it doesn't take here converged in it to energies that seem too low by over 0.1 eV per atom, and a compound could do the same.", "caveats": ["In our tests this functional took one or more elements, which it isn't run on, to energies that seem too low by over 0.1 eV per atom. A compound could do the same."]}, "values": {"volume_Å3_per_atom": 18.53, "density_g_per_cm3": 15.67, "formation_energy_eV_per_atom": -0.837, "band_gap_eV": 0.0, "magnetic_order": "none"}, "structure": {"origin_choice": 2, "cell": {"a": 7.633}, "sites": [["Ce", "8a", 0.125, 0.125, 0.125], ["Ir", "16d", 0.5, 0.5, 0.5]], "relaxed_in": "r²SCAN-L", "starting_structure": "a calculated one from the Materials Project", "before_relaxation": {"space_group": "Fd-3m", "origin_choice": 2, "cell": {"a": 7.595}, "sites": [["Ce", "8a", 0.125, 0.125, 0.125], ["Ir", "16d", 0.5, 0.5, 0.5]]}}, "notes_on_the_results": {"notes": ["Relaxed CeIr₂: space group Fd-3m, 6 atoms in the primitive cell, 18.53 Å³ per atom, 15.67 g/cm³", "Neighbours: Ce has 12 Ir at 3.16 Å and 4 Ce at 3.31 Å. Ir has 6 Ir at 2.70 Å and 6 Ce at 3.16 Å [icosahedron].", "Formation energy: −0.837 eV per atom, from fcc Ce (space group Fm-3m) and fcc Ir (space group Fm-3m).", "Ce's 4f electrons are in the valence. Functionals often place such levels poorly, and we haven't tested r²SCAN-L on them.", "Magnetism: no moments. No lower state came from starting with parallel or opposed spins.", "Band gap (r²SCAN-L): none, so it is a metal. The density of states at the Fermi level, averaged over about 0.1 eV, is 1.89 per eV per atom."]}, "run_times": {"this_calculation": ["VASP, r²SCAN-L single point, 7 runs: from 1.9 min (6 atoms, 6×6×6 k-mesh, light settings) to 13 min (12 atoms, 108 k-points, spin-polarised, light settings) on 4 vCPUs, summing to 43 min.", "VASP, r²SCAN-L single point (12 atoms, 108 k-points, spin-polarised, light settings): 5.3 min on 16 vCPUs (AMD EPYC).", "The learned potential PET-OMat, finite-difference Hessian to precondition DFT's relaxation (6 atoms): 15 s on 4 vCPUs (Intel Xeon).", "VASP, r²SCAN-L relaxation (6 atoms, 6×6×6 k-mesh, 3 steps): 4.8 min on 4 vCPUs (AMD EPYC).", "VASP, r²SCAN-L single point with band energies (6 atoms, 432 k-points, bands at 45 k-points): 5.2 min on 4 vCPUs (AMD EPYC).", "Together these used 4.9 vCPU-hours."]}}